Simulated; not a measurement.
{"step": "Mo(cyclo[C(CH2CH2)CHCHCHCH])(EtCp)* → Mo(EtCp)* + cyclo[C(CH2CH2)CHCHCHCH]*", "abbreviations": {"EtCp": "ethylcyclopentadienyl, C7H9"}, "face": "Mo(110)", "about": "Part of a network of reactions for the thermal atomic layer deposition of Mo on itself. The slab was cut from the crystal at rev-vdW-DF2's lattice (a = 3.149 Å), and is 6.7 Å thick, with its lowest 50% of atoms held. In rev-vdW-DF2's tests of this slab with Cl, CO and an adatom, a finer k-mesh than the energies' moved an energy of adsorption by up to 0.03 eV (1.5%), a wider cell (where the site was the same) by 0.02 eV (0.8%), and more held layers by 0.02 eV (0.9%), where the percentages are of those energies' mean size. ", "method": "Plane-wave PAW DFT in our DFT code. rev-vdW-DF2 made the structures and vibrations, from starts that learned potentials proposed, and r²SCAN+rVV10, optB88-vdW and RPBE are single points on those structures. optB88-vdW is close kin to rev-vdW-DF2, so their agreement shows little, and RPBE has no dispersion, so it binds large fragments too weakly. A star marks what is adsorbed. Each fragment is alone in its cell on a clean face, where a film that grows is crowded and rough. Energies are electronic, with no zero-point energy unless they say so. The slab is Mo100, with its lowest 50 atoms held, in a cell of 1.75 nm² by 25 Å, with a dipole correction. Its k-mesh is 2×2 shifted for structures and 3×3 for energies, which are extrapolated from a Gaussian smearing of 0.2 eV. Each energy had a search for lower electronic states. rev-vdW-DF2's also tested for a magnet, and the other methods have spin only where it found one. Wavenumbers are with the slab held still, so by the reduced mass the stretch of a bond to one of its atoms is too low, by up to about half where that atom is much the lighter. Reactants and products are each at their lowest found, and apart, from runs that aren't among those timed here. Atoms count as bonded within 1.22 times the sum of their covalent radii plus 0.1 Å, and hollows of different stacking aren't told apart.", "search": "The learned potential PET-MAD began 32 scans, and refined the lowest, which it also tried at 24 other places. Another learned potential climbed from 32 copies of the lowest tops. DFT tried 4 of the lowest paths, and a lower one may exist. Moves between sites and conformers are taken to be faster than the step. One calculator jumped between all these structures, which is the likely cause of any warning on its trajectory's energy.", "known_errors": ["Against 15 barriers of small molecules on Ru, Rh, Ir and NiAl, derived from measurements (three are those of functionals that match molecular beams, one of them RPBE), the mean absolute error was 0.41 eV (46% of the mean size) in rev-vdW-DF2, 0.50 (55%) in r²SCAN+rVV10, 0.35 (39%) in optB88-vdW and 0.16 (18%) in RPBE. On average rev-vdW-DF2 put the 7 from the gas 0.56 eV (77%) too low, the 5 splittings on the surface 0.29 eV (31%) too low and the 3 recombinations 0.28 eV (22%) too high. In rev-vdW-DF2, 29 differences between them of over 0.2 eV (0.87 on average) were 58% off, and 86% had the right sign. So rev-vdW-DF2 missed our pass mark (0.2 eV and 25%, with differences under 50% off and 85% right in sign). RPBE met it. Trends between faces are barely tested. No measured case had a halogen, a precursor or a large ligand, or was on Mo or a silicide.", "In all 26 whole reactions that were checked against tabulated enthalpies (of metal halides, carbonyls and RuO₄), all four methods put the way from the gaseous precursor to the film too far uphill, by a mean 1.6 to 1.9 eV a molecule (47% to 57% of the mean size). Their spread doesn't show this error, and how it's shared among the steps is unknown.", "A random 162 steps were searched again on PET-MAD alone, about three times as hard and from another seed. In rev-vdW-DF2 its top was over 0.1 eV lower (about 14% of a typical barrier) in 24, and that much higher in 11. Only 10 of the lower ones were converged saddles that lead to the products, and those were at most 0.5 eV lower.", "As a test of the program alone, VASP made r²SCAN+rVV10 single points on the same structures for 1099 steps of smaller fragments without spin. Its barriers differed from our DFT code's by a mean 0.004 eV (0.6% of their mean size), and by at most 0.03."], "outcome": "The top is a saddle that was converged on DFT's forces, with a negative curvature along its mode. DFT relaxations from its two sides gave the structures before and after it. Those could stop at 0.05 eV/Å, so either may be a shelf and no true minimum.", "top_above_the_reactants_eV": {"rev-vdW-DF2": 0.62, "r²SCAN+rVV10": 0.7, "optB88-vdW": 0.35, "RPBE": 0.02, "range": "0.68 eV, 161% of their mean size (0.35 eV without RPBE)"}, "reaction_energy_eV": {"rev-vdW-DF2": -0.11, "r²SCAN+rVV10": -0.12, "optB88-vdW": -0.14, "RPBE": -0.07, "range": "0.07 eV, 64% of their mean size (0.03 eV without RPBE)", "signs": "agree"}, "rates": {"about": "By transition-state theory, at kT/h over the highest in free energy of the top and the two sides, with no tunnelling, diffusion or count of equivalent paths. Where two fragments meet, a constant is per site, and is to be multiplied by both coverages. The adsorbate's atoms vibrate harmonically on a rigid slab, with imaginary modes and those under 50 cm⁻¹ raised to that, which understates the entropy of what is loosely bound.", "°C": [200, 300, 400], "forward": {"rev-vdW-DF2_zero_point_change_to_the_top_eV": 0.13, "rev-vdW-DF2_prefactor_over_the_top_at_300_°C_per_s": "4.8e+13", "log10_rate_constant_per_s": {"rev-vdW-DF2": [5.7, 7.1, 8.1], "r²SCAN+rVV10": [4.8, 6.4, 7.5], "optB88-vdW": [8.6, 9.5, 10.1], "RPBE": [12.1, 12.4, 12.6], "range": [7.3, 6.0, 5.1], "range_without_RPBE": [3.8, 3.1, 2.6]}}, "backward": {"rev-vdW-DF2_zero_point_change_to_the_top_eV": 0.12, "rev-vdW-DF2_prefactor_over_the_top_at_300_°C_per_s": "5.9e+13", "log10_rate_constant_per_s": {"rev-vdW-DF2": [4.7, 6.3, 7.5], "r²SCAN+rVV10": [3.7, 5.5, 6.7], "optB88-vdW": [7.2, 8.4, 9.2], "RPBE": [11.5, 11.9, 12.2], "range": [7.8, 6.4, 5.5], "range_without_RPBE": [3.5, 2.9, 2.5]}}}, "in_rev-vdW-DF2": {"apart": {"Mo(cyclo[C(CH2CH2)CHCHCHCH])(EtCp)*": "Mo to 4 Mo; C to 1 Mo (×4); H to 1 Mo; C to 2 Mo (×7)", "Mo(EtCp)*": "Mo to 4 Mo; H to 1 Mo; C to 1 Mo (×3); C to 3 Mo; C to 2 Mo", "cyclo[C(CH2CH2)CHCHCHCH]*": "C to 2 Mo (×5); H to 1 Mo; C to 1 Mo"}, "along_the_path": {"before": {"eV_against_the_top_on_the_structures_mesh": -0.43, "parting_Mo1–C13_Å": 2.39, "bonded": "Mo to 4 Mo; C to 2 Mo (×3); H to 1 Mo; C to 1 Mo (×2); C to 3 Mo"}, "top": {"eV_against_the_top_on_the_structures_mesh": 0.0, "parting_Mo1–C13_Å": 3.33, "bonded": "Mo to 4 Mo; C to 2 Mo; H to 1 Mo; C to 1 Mo (×4); C to 3 Mo"}, "after": {"eV_against_the_top_on_the_structures_mesh": -0.41, "parting_Mo1–C13_Å": 4.04, "bonded": "Mo to 4 Mo; C to 2 Mo (×5); H to 1 Mo; C to 1 Mo"}}, "at_the_top": {"bonds_to_the_slab_Å": {"Mo1–Mo(s)": [2.5, 2.55, 2.6, 3.07], "C2–Mo(s)": [2.31, 2.4], "H4–Mo(s)": [2.1], "C8–Mo(s)": [2.19], "C9–Mo(s)": [2.45, 2.51, 2.58], "C11–Mo(s)": [2.26], "C13–Mo(s)": [2.31], "C15–Mo(s)": [2.57]}, "own_bonds_Å": {"C2–C5": 1.54, "C5–C8": 1.51, "C8–C9": 1.48, "C9–C11": 1.49, "C11–C13": 1.47, "C8–C15": 1.44, "C13–C15": 1.45, "C17–C21": 1.52, "Mo1–C24": 2.38, "C21–C24": 1.5, "Mo1–C25": 2.38, "C24–C25": 1.43, "Mo1–C27": 2.43, "C25–C27": 1.43, "Mo1–C29": 2.44, "C27–C29": 1.42, "Mo1–C31": 2.4, "C24–C31": 1.43, "C29–C31": 1.42}, "bader_charge_e": -1.28, "bader_charges_e": {"Mo1": 0.44, "C2": -0.4, "C5": 0.06, "C8": -0.17, "C9": -0.32, "C11": -0.23, "C13": -0.18, "C15": -0.18, "C17": 0.03, "C21": 0.07, "C24": -0.12, "C25": -0.15, "C27": -0.12, "C29": -0.12, "C31": -0.15}, "work_function_eV": {"clean": 4.84, "with_it": 4.05}, "d_band_centre_of_the_bonded_atoms_when_clean_eV": -0.2, "largest_move_of_a_slab_atom_Å": 0.24, "wavenumbers_cm-1": "63i 40 49 70 80 89 114 121 124 133 171 197 212 216 231 244 281 298 303 337 346 353 407 419 506 518 555 569 575 615 639 684 703 754 761 768 779 791 820 828 836 857 865 883 889 905 936 958 970 1002 1013 1031 1043 1050 1052 1059 1077 1103 1166 1191 1213 1216 1233 1246 1253 1275 1294 1296 1338 1344 1350 1359 1368 1390 1402 1411 1423 1437 1457 2548 2811 2853 2857 2905 2914 2943 2953 2974 3013 3024 3046 3117 3120 3130 3134 3145", "structure_Å": "Mo1 0.00 0.00 1.92; C2 7.18 -0.24 2.00; H3 8.14 -0.06 2.51; H4 6.63 0.75 2.13; C5 6.37 -1.29 2.79; H6 6.99 -2.21 2.87; H7 6.21 -0.95 3.84; C8 5.05 -1.70 2.19; C9 4.66 -3.10 1.91; H10 5.35 -3.91 2.24; C11 3.19 -3.24 2.17; H12 2.78 -4.08 2.75; C13 2.70 -1.88 2.42; H14 1.85 -1.69 3.07; C15 3.81 -0.97 2.31; H16 3.77 0.07 2.66; C17 -3.37 -1.22 3.82; H18 -3.91 -0.30 4.13; H19 -3.31 -1.21 2.71; H20 -3.98 -2.08 4.11; C21 -1.98 -1.28 4.44; H22 -1.51 -2.25 4.19; H23 -2.08 -1.27 5.54; C24 -1.06 -0.16 4.04; C25 -1.41 1.11 3.49; H26 -2.41 1.45 3.21; C27 -0.22 1.90 3.41; H28 -0.17 2.93 3.04; C29 0.86 1.13 3.90; H30 1.90 1.46 3.97; C31 0.35 -0.14 4.29; H32 0.91 -0.95 4.75; Mo(s) -1.47 1.15 0.10; Mo(s) -0.57 -1.51 0.01; Mo(s) 1.28 1.14 0.03; Mo(s) 2.14 -1.40 0.23; Mo(s) 6.70 1.09 0.06; Mo(s) 7.70 -1.38 0.07; Mo(s) 4.89 -1.47 0.02; Mo(s) 3.11 -4.01 0.05; Mo(s) 5.88 -4.05 0.01"}}, "notes": ["Whatever has over nine atoms other than H is in a wider cell than the rest. Each energy is taken against its own cell's clean slab."], "doubts": ["Some of these results are doubtful; see the notes after them."], "notes_on_the_results": {"doubts": ["Mo(cyclo[C(CH2CH2)CHCHCHCH])(EtCp)* has a ring that lies on the slab, and holds its Mo by only one carbon, so it's well on the way to splitting.", "Mo(EtCp)* has a ring that lies on the slab, and holds its Mo by only one carbon, so it's well on the way to splitting."]}, "run_times": ["a search for a fragment's poses with the learned potential PET-MAD (132 atoms): 1,298 s on 16 vCPUs (Intel Xeon).", "a search for a step's saddles with the learned potential PET-MAD (132 atoms): 2,719 s on 16 vCPUs (Intel Xeon).", "rev-vdW-DF2 search for a saddle and its ends in our DFT code, with the learned potential PET-MAD choosing the steps, 2 runs (132 atoms): 4,651 to 6,328 s each on 16 vCPUs (Intel Xeon).", "rev-vdW-DF2 relaxation of a slab in our DFT code (100 atoms): 112 s on 16 vCPUs (AMD EPYC).", "rev-vdW-DF2 single point on a slab in our DFT code, with a search for lower electronic states, 2 runs (100 atoms): 64 to 610 s each on 16 vCPUs (AMD EPYC).", "r²SCAN+rVV10 single point on a slab in our DFT code, with a search for lower electronic states, 2 runs (100 to 132 atoms): 253 to 632 s each on 16 vCPUs (AMD EPYC, Intel Xeon).", "optB88-vdW single point on a slab in our DFT code, with a search for lower electronic states, 2 runs (100 to 132 atoms): 78 to 229 s each on 16 vCPUs (AMD EPYC).", "RPBE single point on a slab in our DFT code, with a search for lower electronic states, 2 runs (100 to 132 atoms): 63 to 111 s each on 16 vCPUs (AMD EPYC).", "searches for saddles and their ends with a learned potential, and not DFT (132 atoms): 21 s on one shared H100.", "a run of our DFT code that needed more memory (132 atoms): 929 s on 16 vCPUs (Intel Xeon).", "rev-vdW-DF2 single point on a slab in our DFT code, with a search for lower electronic states (132 atoms): 491 s on 32 vCPUs (Intel Xeon).", "rev-vdW-DF2 force constants of an adsorbate by finite differences in our DFT code, 6 runs (132 atoms): 1,324 to 3,382 s each on 16 vCPUs (AMD EPYC, Intel Xeon)."]}